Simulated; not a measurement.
{"molecule": "CuCp(SMe2)", "what": "The cross section and rate for the ionisation of (cyclopentadienyl)(dimethyl sulfide)copper by electrons, with its polarisability, in the gas", "formula": "C7H11CuS", "ligands": {"Cp": "cyclopentadienyl", "SMe2": "dimethyl sulfide"}, "about": "Each species is calculated as one molecule in vacuum, in its lowest form found. Molecules are chosen to fill series, and some have never been made.", "series": ["The ions of MCp(SMe2), in the gas", "The ions of Cu(SMe2)X, in the gas", "The ions of CuCpL (L neutral), in the gas"], "method": {"structure": "The lowest form found of the neutral, a singlet, from starts that the learned potential OrbMol-v2 proposed. It was relaxed in ωB97X-D3(BJ), in PySCF.", "cross_section": "The binary-encounter-Bethe (BEB) model of Kim and Rudd (Phys. Rev. A 50, 3954), a formula with no fitted constant, on the binding and kinetic energies of Hartree–Fock orbitals from PySCF 2.15.1. Those are in def2-TZVP. The level with the largest share (93%) of the orbital that ωB97X-D3(BJ)'s ion lacks is moved to ωB97M-V's vertical ionisation energy, as is any that lies above that, and the others keep Hartree–Fock's energies, which are often too deep. The rates depend strongly on those levels, so they're rougher than the peak. It's the total over all the ions that a collision gives, but leaves out excitation followed by autoionisation. Orbitals of like energies are listed together. Atoms beyond Ne have that basis uncontracted, and SBKJC core potentials, after Huo and Kim (Chem. Phys. Lett. 319, 576). Ionisation from those cores is left out.", "on_G₀W₀'s_levels": "The same sum, on ωB97X-D3(BJ)'s orbitals in that basis, with their binding energies from PySCF's G₀W₀ (density-fitted, by analytic continuation), and with no level moved. Each estimates a band of the photoelectron spectrum, without spin–orbit coupling, though beyond about 20 eV a real band often breaks up into satellites. Levels that DFT puts deeper than 40 eV only keep DFT's energies, and are marked so. A level's make-up is Löwdin's, in the free atoms' orbitals.", "dipole_and_polarisability": "ωB97M-V without its VV10 term, in PySCF, with all electrons in x2c-TZVPPall and diffuse functions. The polarisability is the electronic part alone, from the dipole in small static fields."}, "checks_against_measurements": ["On 1 measured peak cross section of a transition metal's compound, BEB on Hartree–Fock's levels is off by 0.30 Å² (2.0%), but that is too few to judge. BEB on G₀W₀'s levels is off by 9.7%.", "The rates, and the cross sections away from the peak, aren't checked.", "On 23 measured first photoelectron bands of transition metals' compounds (mostly closed shells), G₀W₀ is off by a mean of 0.25 eV (2.6%) and at most 0.7 eV, which passes the limit of 5% that was set beforehand. Their deeper levels aren't checked.", "On 16 measured polarisabilities (of hydrides, halides, three metallocenes and OsO4), ωB97M-V is off by a mean of 0.31 Å³ (3.6%), which passes the limit of 6% that was set beforehand, as do its trends. It had no case like this one, so this counts as unchecked."], "doubts": ["Some of these results are doubtful; see the notes after them."], "vertical_ionisation_energy_eV": {"ωB97M-V": 6.99, "PBE0-D3(BJ)": 6.86, "r²SCAN-D4": 6.78, "B2GP-PLYP-D3(BJ)": 7.78}, "Hartree–Fock_orbitals_[binding_eV,kinetic_eV,electrons]": [[7.3, 45.3, 4, "moved to the ionisation energy"], [10.3, 67.3, 2], [12.0, 146.9, 2], [12.7, 200.6, 4], [12.8, 229.9, 2], [13.0, 164.0, 2], [13.3, 43.3, 2], [13.4, 51.4, 2], [13.5, 80.7, 2], [14.2, 63.5, 4], [14.5, 64.5, 2], [14.5, 77.6, 2], [16.1, 27.7, 2], [16.5, 28.8, 2], [17.2, 25.1, 4], [18.3, 29.0, 2], [19.2, 36.1, 4], [23.0, 26.3, 2], [25.1, 41.5, 4], [26.6, 34.1, 2], [30.0, 22.1, 2], [30.8, 37.8, 2], [91.5, 137.3, 6], [140.2, 72.1, 2], [305.3, 435.9, 14]], "BEB_cross_section_Å²": {"8 eV": 0.488, "10 eV": 1.47, "12 eV": 2.43, "15 eV": 4.19, "20 eV": 8.11, "30 eV": 14.5, "50 eV": 20.5, "70 eV": 22.2, "100 eV": 22.1, "200 eV": 18.4, "500 eV": 11.4, "1000 eV": 7.09}, "its_peak": {"eV": 82, "Å²": 22.4}, "BEB_rate_coefficient_for_Maxwellian_electrons_m³_per_s": {"kT = 2 eV": {"value": 1.6e-15, "with_the_methods'_highest_and_lowest_ionisation_energies": [9.7e-16, 1.8e-15]}, "kT = 3 eV": {"value": 7.7e-15, "with_the_methods'_highest_and_lowest_ionisation_energies": [5.6e-15, 8.5e-15]}, "kT = 5 eV": {"value": 3.6e-14, "with_the_methods'_highest_and_lowest_ionisation_energies": [3e-14, 3.8e-14]}, "kT = 10 eV": {"value": 1.6e-13, "with_the_methods'_highest_and_lowest_ionisation_energies": [1.4e-13, 1.6e-13]}}, "on_G₀W₀'s_levels": {"G₀W₀_levels_[binding_eV,kinetic_eV,electrons,make-up]": [[7.0, 77.2, 4, "78% C 2p"], [8.7, 145.6, 2, "49% Cu 3d, 29% S 3p"], [9.1, 245.0, 4, "94% Cu 3d"], [9.3, 197.5, 2, "73% Cu 3d"], [9.5, 194.8, 2, "74% Cu 3d, 23% C 2p"], [10.6, 111.1, 2, "40% Cu 3d, 38% S 3p"], [12.3, 37.8, 6, "66% C 2p"], [12.9, 35.6, 2, "70% C 2p"], [12.9, 44.4, 4, "66% C 2p, 26% H 1s"], [13.6, 32.2, 2, "54% C 2p, 23% H 1s"], [15.0, 27.9, 2, "60% C 2p, 36% H 1s"], [15.4, 27.5, 2, "54% C 2p, 24% H 1s"], [16.0, 24.4, 4, "55% C 2p, 27% H 1s"], [16.6, 27.9, 2, "56% C 2p, 30% H 1s"], [17.1, 36.7, 4, "48% C 2p, 25% C 2s"], [20.5, 27.3, 2, "29% S 3s, 25% H 1s"], [21.5, 42.1, 4, "55% C 2s, 30% C 2p"], [23.5, 35.0, 2, "53% C 2s, 35% H 1s"], [25.8, 23.3, 2, "35% S 3s, 35% C 2s"], [25.9, 36.7, 2, "60% C 2s, 23% C 2p"], [78.4, 137.2, 6, "100% Cu 3p", "DFT's"], [122.3, 71.9, 2, "99% Cu 3s", "DFT's"], [279.4, 435.5, 14, "99% C 1s", "DFT's"]], "BEB_cross_section_Å²": {"8 eV": 0.307, "10 eV": 1.13, "12 eV": 2.17, "15 eV": 4.66, "20 eV": 9.77, "30 eV": 17.6, "50 eV": 24.3, "70 eV": 26.0, "100 eV": 25.8, "200 eV": 21.3, "500 eV": 13.2, "1000 eV": 8.22}, "its_peak": {"eV": 80, "Å²": 26.1}, "BEB_rate_coefficient_for_Maxwellian_electrons_m³_per_s": {"kT = 2 eV": 1.4e-15, "kT = 3 eV": 7.7e-15, "kT = 5 eV": 4e-14, "kT = 10 eV": 1.8e-13}, "agreement": "Its first level, at 6.98 eV, is within 1% of ωB97M-V's vertical ionisation energy without its spin–orbit shift. Its peak is 17% above that on Hartree–Fock's levels, and its rate at kT = 3 eV is within 1% of theirs."}, "in_ωB97M-V": {"dipole_moment_D": 4.94, "mean_polarisability_Å³": 18.7}, "atoms_in_ωB97X-D3(BJ)_Å": "Cu 0.000 0.000 0.000; C 1.134 1.363 1.398; C 1.989 0.765 0.422; C 1.568 1.220 -0.866; C 0.455 2.095 -0.679; C 0.194 2.186 0.717; H 1.210 1.232 2.478; H 2.843 0.119 0.626; H 2.044 0.982 -1.818; H -0.080 2.626 -1.468; H -0.587 2.788 1.185; C -2.169 -1.285 1.817; S -1.678 -1.367 0.088; C -3.017 -0.417 -0.648; H -1.397 -1.809 2.397; H -2.219 -0.239 2.149; H -3.137 -1.786 1.959; H -2.815 -0.356 -1.726; H -3.038 0.599 -0.229; H -3.977 -0.927 -0.484", "notes_on_the_results": {"doubts": ["The double hybrid lies 0.79 eV outside the other functionals' range for the vertical ionisation energy. Either side may be wrong, as where one determinant describes a species badly."]}, "run_times": ["ωB97X-D3(BJ) relaxations of a neutral species, with its vibrations, and its single points in four functionals and with spin–orbit coupling, and its ions at that structure, its Hartree–Fock orbitals and its dipole in small fields, in PySCF (20 atoms): 1,268 s on 8 vCPUs (AMD EPYC).", "ωB97X-D3(BJ) single points of a neutral and its cation, with the neutral's Hartree–Fock orbitals and G0W0 levels, in PySCF (20 atoms): 316 s on 8 vCPUs (Intel Xeon)."]}